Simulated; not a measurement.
{"formula": "Hf3TiAl8", "space_group": "R3m", "property": "optical response and colour of a metal", "method": {"name": "r²SCAN", "program": "dft", "known_error": "In our tests on 21 metals, its reflectance near 633 nm missed the measured one by 4 percentage points in the median, but by 19 to 28 in copper, TiN and AuAl₂, and in an earlier test by 38 in VN."}, "notes": ["The spectrum is that of independent particles, without local fields or spin–orbit coupling. The free electrons' damping isn't calculated, but taken as 0.1 eV. The transitions between bands are smeared by 0.1 eV, and their lifetimes, which would smooth peaks and dips, are left out.", "A reflectance is a flat surface's at normal incidence, and the colour is that of its mirror reflection in daylight. They and ε are means over polarisations. The film is free-standing and has that mean ε, and the sunlight is AM1.5G. The sphere is far smaller than the wavelength, and a value for a range is a mean over photon energy.", "The lowest plasmon is taken as the first energy at which ε₁ rises through zero with an ε₂ under 2, or under 5 if that zero is sharp. The strongest peak of energy loss can lie far higher. Over 8 eV ε₁ often grazes zero, so the plasmon can be many eV wide, and another zero could have counted. Its energy hasn't been tested against measurement."], "values": {"unscreened_plasma_energy_of_free_electrons_eV": 2.07, "polarisation_of_plasmon_and_onset": "none, as they are those of the mean ε", "lowest_plasmon_eV": 16.93, "interband_onset_eV": null, "reflectance_percent": {"450 nm": 59, "550 nm": 59, "633 nm": 59, "650 nm": 59}, "permittivity_at_633_nm": {"ε1": 5.6, "ε2": 32}, "interband_ε2": {"0.5 eV": 68, "0.75 eV": 46, "1 eV": 33, "1.25 eV": 32, "1.5 eV": 32, "2 eV": 33, "3 eV": 16, "5 eV": 11}, "colour_CIELAB": {"L*": 82, "a*": 0, "b*": 1, "C*": 1}, "sunlight_absorbed_by_an_opaque_piece_percent": 41, "daylight_through_a_10_nm_film_percent": 14, "width_of_hyperbolic_range_eV": 0.0, "absorption_of_a_small_sphere_in_water_um2_per_um3": {"400 to 700 nm": 11, "700 to 1350 nm": 3.4}, "mean_interband_ε2_from_800_to_2500_nm": 39}, "structure": {"cell": {"a": 5.226, "c": 25.577}, "sites": [["Hf", "3a", 0, 0, 0], ["Hf", "3a", 0, 0, 0.126], ["Hf", "3a", 0, 0, 0.5015], ["Ti", "3a", 0, 0, 0.6258], ["Al", "3a", 0, 0, 0.3132], ["Al", "3a", 0, 0, 0.8134], ["Al", "9b", 0.1669, 0.8331, 0.3961], ["Al", "9b", 0.1666, 0.8334, 0.8971]], "relaxed_in": "r²SCAN", "starting_structure": "a calculated one from the Alexandria database"}, "ground_state": {"method": "r²SCAN", "program": "dft", "energy_above_hull_meV_per_atom": 26, "magnetic_order": "none"}, "notes_on_the_results": {"notes": ["The mean ε₁ first rises through zero at 0.21 eV, but with an ε₂ of 169 that is too damped to count as a plasmon. The lowest zero that is sharp, or has little loss, is the plasmon at 16.93 eV.", "The mean ε₂ of the transitions between bands is already over 1 at 0.3 eV, the lowest energy that is looked at, so no onset is given. A clear window, in which it stays under 1 just above the plasmon, is looked for only where the plasmon lies under 5 eV.", "The absorption of a small sphere of it in water has no strong, clear peak between 0.5 and 5 eV, but rises to 47 μm² per μm³ by 5 eV. The sphere's plasmon needs ε₁ near −3.5 and a small ε₂.", "From 3.32 eV to 3.56 eV, ε₁ is negative for one polarisation and positive for another, and that is the widest of several such stretches. But to count as hyperbolic it has to be larger in size than ε₂ in both, and no such range is 0.05 eV wide. Within that stretch it comes nearest at 3.38 eV, where ε is −0.48 + 16i across c and 0.51 + 15i along c."]}, "run_times": {"this_property": ["r²SCAN single point with independent-particle optics (12 atoms, 338 k-points, 169-point k-mesh for the optics, 139 bands, k·p interpolation between the k-points): 1.7 min on 4 vCPUs (AMD EPYC)."]}}